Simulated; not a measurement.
{"formula": "Y6AuTe3S2", "space_group": "C2/m", "property": "plasma frequency and Fermi velocity", "method": {"name": "r²SCAN+rVV10", "program": "The DFT code and BoltzTraP2 26.3.1", "known_error": "In our tests on 28 metals, its plasma frequencies missed the measured ones by 13% in the median and were mostly too high, most of all in the magnets Fe and FeSn, at 1.7 and 2.6 times the measured."}, "notes": ["BoltzTraP2 interpolated the bands from 1550 irreducible k-points. The sums over the Fermi surface are at 300 K, without spin–orbit coupling. The plasma frequency is Drude's, unscreened. All electrons are taken to have one mean free path λ, which isn't calculated. Correlations that make electrons heavier are left out."], "values": {"plasma_frequency_eV": 2.35, "rms_fermi_velocity_1e5_m_per_s": 3.73, "resistivity_times_mean_free_path_1e-16_ohm_m2": 35.1, "lowest_plasma_frequency_eV": 2.33, "highest_plasma_frequency_eV": 2.36, "resistivity_times_mean_free_path_along_best_axis_1e-16_ohm_m2": 34.7, "resistivity_times_mean_free_path_along_worst_axis_1e-16_ohm_m2": 35.4}, "structure": {"cell": {"a": 7.184, "b": 12.41, "c": 7.35, "beta": 108.88}, "sites": [["Y", "4i", 0.2624, 0, 0.7818], ["Y", "8j", 0.2396, 0.1673, 0.2181], ["Au", "2a", 0, 0, 0], ["Te", "2d", 0, 0.5, 0.5], ["Te", "4h", 0, 0.1677, 0.5], ["S", "4g", 0, 0.3341, 0]], "relaxed_in": "r²SCAN+rVV10", "starting_structure": "a calculated one from the Alexandria database"}, "ground_state": {"method": "r²SCAN+rVV10", "program": "dft", "energy_above_hull_meV_per_atom": 30, "magnetic_order": "none"}, "notes_on_the_results": {"notes": ["The plasma frequency is 2.36 eV at 10° from [101], 2.35 at 11° from [10−1] and 2.33 along b, with a root mean square of 2.35. On their own k-mesh, these sums have 0.39 states per eV and atom at the Fermi level.", "The resistivity times λ is 34.7 × 10⁻¹⁶ Ω m² at 14° from [10−1], 35.2 along b and 35.4 at 13° from [101], with a harmonic mean of 35.1."]}, "run_times": {"this_property": ["r²SCAN+rVV10 single point with band energies, 7 runs (12 atoms, 160 k-points): from 18 s (bands at 77 k-points) to 75 s (bands at 1,550 k-points) on 16 vCPUs (AMD EPYC), summing to 4.0 min.", "BoltzTraP2, band interpolation and Boltzmann transport, 4 runs (12 atoms, 5 bands): from 3 s (77 irreducible k-points) to 11 s (1,550 irreducible k-points) on 4 vCPUs (AMD EPYC), summing to 21 s.", "Together these used 65 vCPU-minutes."]}}